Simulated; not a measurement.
{"formula": "Fr2AmF6", "space_group": "P-3m1", "property": "refractive index and optical absorption", "method": {"name": "r²SCAN by independent particles, moved to HSE06's gap, without excitons, local fields, phonons or spin–orbit coupling", "program": "dft", "known_error": "We have no test on magnets, and in our tests on 54 other crystals with direct gaps over 1.2 eV, it missed the refractive index measured below the gap by 3% on average."}, "notes": ["Spin–orbit coupling, which is left out, splits a partly filled f shell, and may change the gap and this spectrum markedly.", "The onsets share the error of HSE06's gap. We have no test on such magnets, and in our tests on four magnetic dioxides of actinides HSE06 missed the measured gap by 0.3 eV on average.", "Coordinates of k are in the reciprocal axes of the conventional cell.", "The remaining notes are on the crystal's structure and ground state.", "Nearly all the compounds of Am and Fr from which the hull is built are copies of like elements' compounds, so a missing competing phase is likelier than usual.", "A partly filled 5f shell has several states in r²SCAN, and a calculation can end in one that is up to 0.1 eV per atom above the lowest, with another gap and another ranking of the magnetic orders. In our tests against measurement, r²SCAN bound trivalent americium too weakly, by about 0.8 eV for each Am atom, and tetravalent by 0.4. So it can make americium divalent where it really isn't.", "The ground state's moments on americium are the spins alone, without the orbital moments that spin–orbit coupling brings. In trivalent americium, the usual kind, the orbital moment cancels the spin, so americium may really have no moment.", "r²SCAN puts the filled 5f levels of americium too high and the empty ones too low, so the real gap may be much wider than r²SCAN's, as it was by 1.5 to 2 eV in our tests of three dioxides.", "r²SCAN can choose the wrong magnetic order, or give one to a crystal that really has none."], "caution": "Some of these results are doubtful; see the notes after them.", "values": {"refractive_index_at_long_wavelengths": 1.56, "electronic_permittivity": 2.45, "refractive_index_at_589_nm": 1.58, "refractive_index_at_589_nm_by_polarisation": {"across c": 1.59, "along c": 1.56}, "birefringence_at_long_wavelengths": 0.035, "birefringence_at_589_nm": 0.037, "abbe_number": 64, "onset_of_direct_absorption_at_1_per_μm_eV": 5.75, "onset_above_band_gap_eV": 2.31, "onset_of_direct_absorption_at_10_per_μm_eV": 5.86, "direct_absorption_at_589_nm_per_μm": 0, "efficiency_of_an_ideal_solar_cell_0.5_μm_thick_by_direct_absorption_percent": 0.2}, "structure": {"cell": {"a": 6.727, "c": 4.988}, "sites": [["Fr", "2d", "1/3", "2/3", 0.2959], ["Am", "1a", 0, 0, 0], ["F", "6i", 0.1573, 0.8427, 0.7743]], "relaxed_in": "r²SCAN", "starting_structure": "a guess, made by putting other elements into another crystal's structure, with its cell estimated from like compounds, by learned potentials and a fit to DFT's volumes"}, "ground_state": {"method": "r²SCAN", "program": "dft", "energy_above_hull_meV_per_atom": 0, "magnetic_order": "ferromagnetic", "kind_of_order_is_decided_in_this_method": false}, "notes_on_the_results": {"notes": ["Every transition is moved up by 2.16 eV, which makes the least direct gap 3.47 eV, as in HSE06. The band gap in HSE06 is 3.44 eV, and without phonons nothing is absorbed between the two.", "The transition across r²SCAN's least direct gap, at a point near k = (0.19, 0.19, 0), is forbidden or nearly so: its Kane energy 2|p|²/m is under 0.01 eV. No transition at that point up to 3.0 eV higher has a mean Kane energy of 1 eV.", "Direct absorption that is under 1 per μm, but can still matter in a thick piece, begins at the least direct gap of 3.47 eV.", "The polarisations' onsets lie close together: their spread, from where one reaches 1 per μm to where all do, is 0.04 eV.", "Up to 10 eV, the mean ε₂, smoothed by 0.1 eV, has peaks of 0.56 at 5.9 eV, 2.0 at 7.7 eV, 0.55 at 8.5 eV and 1.6 at 9.7 eV.", "The shift exceeds the gap that it corrects, so the strength of the absorption near the edge is uncertain. Where that absorption is strong, the index is uncertain too, even at long wavelengths. In a magnet one shift for all transitions is crude, and those within an ion's own shell, which colour many such crystals, are missing. Its magnetic order, with its orbitals, has less symmetry than the given structure, and so adds to any difference between polarisations. Domains, or warmth, would average that part out. With Am, spin–orbit coupling could lower the edge by anything from almost nothing to about 1.2 eV, and no value from this spectrum is corrected for that. If p, d or f levels of Am form a band edge, spin–orbit coupling mixes them, which can brighten a weak or forbidden transition, though not one that parity forbids. r²SCAN misplaces the f levels of Am, so the transitions from or to them are unreliable.", "The order of its spins splits polarisations that the given structure makes alike, so the spread of the onsets is unsure, and the birefringence may owe something to that order.", "The remaining notes are on the crystal's structure and ground state.", "The magnetic order is undecided, since the lowest states are too close to rank with confidence.", "A distortion to a lower symmetry strains the crystal by up to 1.2% and shifts atoms by up to 0.07 Å, which is averaged out in the structure that is given."]}, "run_times": {"this_property": ["HSE06 single point with band energies, 2 runs (9 atoms, 48 k-points, bands at 3 k-points, spin-polarised): 6.5 to 12 min each on 16 vCPUs (Intel Xeon).", "PBEsol+U single point, 2 runs (9 atoms, 18 k-points, spin-polarised): 15 to 21 s each on 4 vCPUs (Intel Xeon).", "PBEsol+U search for the lowest filling of the orbitals (9 atoms, 18 k-points, spin-polarised, light settings): 35 s on 4 vCPUs (Intel Xeon).", "r²SCAN single point with independent-particle optics, 2 runs (9 atoms, 192 k-points, spin-polarised): 57 s (1 k-point for the optics, 26 empty bands) and 4.4 min (50 empty bands, k·p interpolation between the k-points) on 16 vCPUs (Intel Xeon).", "Together these used 6.5 vCPU-hours."]}}